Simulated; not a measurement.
{"formula": "LiCu2O3", "space_group": "Pmmn", "property": "plasma frequency and Fermi velocity", "method": {"name": "r²SCAN", "program": "The DFT code and BoltzTraP2 26.3.1", "known_error": "In our tests on 28 metals, its plasma frequencies missed the measured ones by 13% in the median and were mostly too high, most of all in the magnets Fe and FeSn, at 1.7 and 2.6 times the measured."}, "notes": ["BoltzTraP2 interpolated the bands from 294 irreducible k-points. The sums over the Fermi surface are at 300 K, without spin–orbit coupling. The plasma frequency is Drude's, unscreened. All electrons are taken to have one mean free path λ, which isn't calculated. Correlations that make electrons heavier are left out."], "caution": "Some of these results are doubtful; see the notes after them.", "structure": {"origin_choice": 2, "cell": {"a": 3.75, "b": 9.292, "c": 3.322}, "sites": [["Li", "2a", 0.25, 0.25, 0.1976], ["Cu", "4e", 0.25, 0.5899, 0.3057], ["O", "2b", 0.25, 0.75, -0.0175], ["O", "4e", 0.25, 0.0807, 0.6117]], "relaxed_in": "r²SCAN", "starting_structure": "a calculated one, made by putting other elements into a structure from the Materials Project or the Crystallography Open Database and relaxing it with the learned potential PET-OMat"}, "values": {"plasma_frequency_eV": 3.62, "rms_fermi_velocity_1e5_m_per_s": 4.11, "resistivity_times_mean_free_path_1e-16_ohm_m2": 16.2, "lowest_plasma_frequency_eV": 1.02, "highest_plasma_frequency_eV": 6.05, "resistivity_times_mean_free_path_along_best_axis_1e-16_ohm_m2": 5.99, "resistivity_times_mean_free_path_along_worst_axis_1e-16_ohm_m2": 123}, "ground_state": {"method": "r²SCAN", "program": "dft", "energy_above_hull_meV_per_atom": 28, "magnetic_order": "none"}, "notes_on_the_results": {"notes": ["The plasma frequency is 6.05 eV along a, 1.27 along b and 1.02 along c, with a root mean square of 3.62. On their own k-mesh, these sums have 0.29 states per eV and atom at the Fermi level.", "The resistivity times λ is 5.99 × 10⁻¹⁶ Ω m² along a, 95.1 along b and 123 along c, with a harmonic mean of 16.2.", "Its free electrons move almost only along one direction. Such a metal often opens a gap by a Peierls distortion, which needs a larger cell or less symmetry than the relaxation allows.", "The remaining notes are on the crystal's structure and ground state.", "By the formula's charges, there are holes on its Cu or its anions, which r²SCAN may spread too far. So the real crystal may have moments or a gap, as most other salts with such holes do in our calculations."]}, "run_times": {"this_property": ["r²SCAN single point with band energies, 3 runs (12 atoms, 378 k-points): from 5 s (bands at 125 k-points) to 7 s (bands at 320 k-points) on 16 vCPUs (AMD EPYC), summing to 18 s.", "BoltzTraP2, band interpolation and Boltzmann transport, 2 runs (12 atoms, 4 bands): 3 s (125 irreducible k-points) and 4 s (294 irreducible k-points) on 4 vCPUs (AMD EPYC).", "Together these used 5.3 vCPU-minutes."]}}